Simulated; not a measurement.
{"material": "amorphous SiO₂/largely crystalline HfO₂ with an oxide layer of 50% La and 50% Y", "family": "dipole layers between amorphous silica and largely crystalline hafnia", "design": {"dopant": "Y", "codopant": "La", "share": 50}, "added_cations_1e14_per_cm2": {"La": 3.63, "Y": 3.63}, "method": "Learned potentials made this structure. NEP89 quenched the two films, and PET-MAD relaxed them, and then, with every mass set to 25 u, melted the middle of the stack at 5000 K, held it at 3200 K for 4.5 ps, cooled it to 1400 K in 9 ps and then to 100 K, and relaxed it. r²SCAN at 500 eV (PAW, Γ point, dipole correction) then relaxed it for up to 12 steps, towards 0.12 eV/Å. Atoms tagged 0 stayed where the potentials put them, and those tagged 2 moved as one body. The undoped stacks' and crystalline oxides' values were calculated beforehand in the DFT code, with the same PAW files. A threshold shift is the vacuum step of a blank, which is the same stack with a layer of HfO₂, less this stack's.", "check_against_measurements": "This method missed its check: for six elements, differences between mean shifts were 0.32 V off, where 0.25 was allowed and predicting no change gives 0.44. That supports a large change's direction, and not its size. The other quantities are unchecked. Measured with Y alone, in other stacks: −0.14 V for 0.1 nm of its oxide, and −0.22 V for 0.7 nm (Zheng et al., IEEE Transactions on Electron Devices, 2022).", "limits": "There is no silicon channel, gate metal or fixed charge, and the layer was put at the interface by hand. The potentials have no explicit long-range electrostatics. PET-MAD's energies favour large dipoles more than r²SCAN's do, so it probably exaggerates differences between layers. The slab's free faces can set its gap. The melt's height is fixed by an assumed volume for each oxide, which the added thickness mostly repeats.", "note": "This is one small glass. Its step scatters from glass to glass by 0.6 to 1.2 V, depending on the layer, so only the mean of many is a prediction. A state's shares are as the DFT code divides it among the atoms, and another division would give other shares.", "zero_of_the_shifts": "The blank only adds HfO₂ to HfO₂, which should shift nothing, yet its vacuum step lies 0.26 ± 0.05 V from that of the stack with no layer, for an unknown cause. So the zero of these shifts is unsure by about that much, and those from the blank were mostly more negative than the measured ones.", "threshold_shift_of_all_cells_V": {"mean": -0.47, "standard_error": 0.073, "cells": 127, "mean_from_the_stack_with_no_layer": -0.209}, "r2SCAN": {"vacuum_step_hafnia_less_silica_eV": -0.275, "slab_gap_eV": 4.167, "highest_filled_state_shares": {"O": 0.96, "Si": 0.0, "Hf": 0.03, "La": 0.0, "Y": 0.01}, "lowest_empty_state_shares": {"O": 0.59, "Si": 0.23, "Hf": 0.11, "La": 0.06, "Y": 0.01}, "threshold_shift_V": -1.318, "largest_force_left_eV_per_angstrom": 0.093, "dopants": {"La": {"effective_coordination_number": 4.72, "oxygen_bond_angstrom": 2.4, "share_of_its_oxygens_on_Si": 0.32, "share_of_its_oxygens_on_Hf": 0.68}, "Y": {"effective_coordination_number": 5.46, "oxygen_bond_angstrom": 2.277, "share_of_its_oxygens_on_Si": 0.32, "share_of_its_oxygens_on_Hf": 0.63}}, "Si_O_Si_bridges": 44, "oxygens_on_one_Si": 8, "O_O_bonds": 0}, "structure_from_the_learned_potentials": {"cell_angstrom": [10.5, 10.5, 29.0], "elements": "O O O Si O O Si O O Si Si Si O O Si Si O Si O Si O Si Si Si O O Si O Si O O O Si Si O O Si O O Si O O Si O O O O O O O O O O Si O Si Si O O Si O O O O O O O O Si O O O O O O O Hf Hf Hf Hf Hf Hf O Hf O Hf O O O O Hf O Hf O O O Hf O O Hf O O O O O O Hf Hf O O O O Hf Hf O O O O O O O O O O Hf O O O O O Hf Hf Hf Hf O Hf O Hf O O O O O Hf O La O Y Y O Y O O O O O O O La O O Y La La", "tags": "10010000100000111011110111110010001010000100001011110011000110000111010121122221211111121222112222112211111121212121211121222121221122221212122111111111111111111111", "positions_angstrom": [[0.596, 0.871, 12.393], [1.394, 6.51, 7.28], [8.62, 4.161, 5.023], [0.371, 6.545, 10.893], [8.257, 10.079, 8.562], [5.277, 7.773, 5.495], [3.845, 8.242, 6.062], [9.301, 0.424, 6.461], [4.99, 8.131, 10.138], [4.896, 7.31, 8.773], [1.675, 0.043, 8.648], [8.517, 4.153, 8.151], [9.757, 8.275, 7.194], [2.667, 0.768, 7.611], [8.024, 9.928, 10.169], [5.38, 2.946, 14.208], [5.3, 2.08, 12.689], [6.628, 7.547, 6.348], [4.492, 5.762, 9.177], [2.013, 0.419, 11.736], [4.35, 1.781, 9.938], [6.203, 7.629, 11.153], [4.367, 3.67, 6.066], [1.444, 8.357, 13.097], [9.438, 6.256, 11.716], [9.036, 3.605, 12.025], [9.404, 4.728, 10.988], [10.438, 8.989, 13.185], [2.022, 5.938, 5.898], [6.277, 7.185, 7.915], [7.478, 8.428, 10.545], [3.202, 4.806, 5.931], [3.911, 0.792, 6.601], [8.727, 9.536, 7.112], [6.098, 3.455, 9.574], [3.847, 7.892, 7.666], [9.803, 10.31, 12.485], [3.892, 2.138, 5.643], [4.679, 3.568, 7.655], [0.535, 7.675, 8.001], [0.061, 2.708, 6.192], [1.25, 3.615, 15.458], [7.195, 4.681, 5.693], [7.486, 8.92, 6.281], [1.434, 8.998, 8.244], [0.747, 5.16, 5.181], [5.903, 7.909, 12.672], [3.81, 9.864, 5.82], [0.095, 7.239, 9.486], [7.173, 0.682, 10.689], [6.285, 5.935, 10.965], [2.909, 1.738, 12.088], [7.202, 4.192, 7.231], [10.064, 4.243, 5.842], [0.537, 4.913, 10.638], [5.337, 4.821, 10.205], [5.148, 2.332, 8.583], [7.341, 6.294, 5.632], [0.371, 0.977, 8.447], [4.238, 2.437, 11.434], [2.103, 0.06, 10.197], [2.702, 7.331, 5.308], [9.688, 4.899, 7.294], [8.979, 2.593, 8.267], [5.714, 4.137, 5.215], [1.755, 7.582, 14.44], [4.304, 4.06, 11.273], [8.509, 4.768, 9.637], [9.943, 1.676, 7.316], [10.015, 9.298, 16.318], [5.21, 1.019, 7.597], [2.432, 9.646, 12.692], [9.967, 0.825, 23.977], [6.304, 2.105, 15.288], [8.206, 9.545, 18.139], [1.218, 3.218, 21.961], [2.97, 4.635, 22.442], [1.218, 1.973, 23.549], [8.223, 7.217, 23.552], [10.249, 5.865, 18.621], [6.47, 4.636, 22.442], [9.996, 0.107, 17.92], [4.04, 8.127, 18.12], [10.369, 3.026, 16.858], [1.436, 7.29, 11.835], [1.118, 8.448, 19.886], [2.945, 9.479, 20.323], [8.229, 8.467, 21.97], [3.892, 3.123, 14.779], [1.219, 5.746, 22.162], [9.97, 9.882, 22.455], [1.221, 8.467, 21.969], [1.235, 3.096, 19.92], [2.77, 1.902, 19.905], [9.974, 8.514, 23.932], [2.969, 8.516, 23.925], [8.219, 1.97, 23.547], [2.967, 3.268, 23.917], [4.481, 5.09, 18.449], [8.216, 3.221, 19.712], [9.968, 3.266, 23.922], [4.718, 0.497, 22.158], [9.944, 4.435, 20.291], [1.12, 4.155, 18.129], [6.675, 9.691, 20.43], [6.24, 7.412, 19.399], [4.893, 8.922, 19.815], [8.737, 7.792, 16.419], [4.721, 5.75, 22.154], [1.298, 9.602, 18.231], [6.467, 3.267, 23.913], [1.055, 1.383, 16.98], [2.967, 9.884, 22.451], [7.402, 3.483, 16.545], [2.974, 6.073, 23.97], [3.95, 2.648, 17.754], [8.221, 0.494, 22.163], [9.973, 7.177, 20.172], [1.483, 6.962, 18.572], [9.943, 9.706, 20.108], [2.969, 0.827, 23.973], [5.059, 0.038, 18.6], [1.217, 0.495, 22.164], [4.716, 3.223, 21.959], [6.468, 9.884, 22.451], [6.918, 2.449, 18.293], [6.471, 6.073, 23.97], [10.048, 1.982, 19.233], [8.225, 3.218, 21.961], [8.222, 5.746, 22.158], [8.175, 8.306, 19.802], [4.501, 3.476, 19.599], [4.717, 1.973, 23.543], [4.722, 7.22, 23.549], [9.97, 6.072, 23.975], [9.97, 4.633, 22.447], [6.608, 8.019, 16.356], [1.221, 7.218, 23.553], [6.475, 4.125, 20.284], [6.472, 8.515, 23.922], [2.866, 4.408, 20.363], [4.72, 8.472, 21.966], [6.466, 0.827, 23.971], [5.402, 6.68, 17.631], [10.39, 6.38, 16.524], [2.191, 1.342, 14.877], [3.907, 6.4, 16.122], [7.578, 2.043, 12.274], [3.004, 0.577, 18.204], [6.428, 5.158, 16.524], [3.14, 4.365, 16.691], [8.515, 6.919, 18.222], [8.451, 6.806, 14.682], [9.047, 3.802, 15.426], [6.306, 4.168, 13.764], [8.889, 1.512, 16.818], [3.107, 10.236, 16.043], [9.486, 9.975, 10.928], [6.145, 6.476, 14.39], [8.645, 0.532, 13.284], [8.857, 4.176, 17.99], [2.271, 8.067, 16.62], [10.258, 5.489, 14.377], [6.553, 0.223, 16.997]]}, "structure_after_r2SCAN": {"cell_angstrom": [10.5, 10.5, 29.0], "elements": "O O O Si O O Si O O Si Si Si O O Si Si O Si O Si O Si Si Si O O Si O Si O O O Si Si O O Si O O Si O O Si O O O O O O O O O O Si O Si Si O O Si O O O O O O O O Si O O O O O O O Hf Hf Hf Hf Hf Hf O Hf O Hf O O O O Hf O Hf O O O Hf O O Hf O O O O O O Hf Hf O O O O Hf Hf O O O O O O O O O O Hf O O O O O Hf Hf Hf Hf O Hf O Hf O O O O O Hf O La O Y Y O Y O O O O O O O La O O Y La La", "tags": "10010000100000111011110111110010001010000100001011110011000110000111010121122221211111121222112222112211111121212121211121222121221122221212122111111111111111111111", "positions_angstrom": [[0.707, 0.684, 12.416], [1.394, 6.51, 7.28], [8.62, 4.161, 5.023], [0.501, 6.398, 10.771], [8.257, 10.079, 8.562], [5.277, 7.773, 5.495], [3.845, 8.242, 6.062], [9.301, 0.424, 6.461], [5.003, 8.149, 10.122], [4.896, 7.31, 8.773], [1.675, 0.043, 8.648], [8.517, 4.153, 8.151], [9.757, 8.275, 7.194], [2.667, 0.768, 7.611], [8.091, 9.908, 10.183], [5.482, 2.784, 14.038], [5.39, 1.933, 12.549], [6.628, 7.547, 6.348], [4.498, 5.763, 9.194], [2.116, 0.295, 11.711], [4.35, 1.74, 9.89], [6.205, 7.652, 11.152], [4.367, 3.67, 6.066], [1.629, 8.139, 12.918], [9.637, 6.076, 11.684], [9.239, 3.44, 11.946], [9.527, 4.583, 10.9], [10.607, 8.724, 12.98], [2.022, 5.938, 5.898], [6.277, 7.185, 7.915], [7.5, 8.418, 10.543], [3.202, 4.806, 5.931], [3.911, 0.792, 6.601], [8.727, 9.536, 7.112], [6.088, 3.451, 9.554], [3.847, 7.892, 7.666], [9.934, 10.091, 12.431], [3.892, 2.138, 5.643], [4.679, 3.568, 7.655], [0.535, 7.675, 8.001], [0.061, 2.708, 6.192], [1.336, 3.333, 15.24], [7.195, 4.681, 5.693], [7.486, 8.92, 6.281], [1.434, 8.998, 8.244], [0.747, 5.16, 5.181], [5.894, 7.94, 12.664], [3.81, 9.864, 5.82], [0.079, 7.19, 9.455], [7.319, 0.678, 10.77], [6.258, 5.938, 10.998], [2.978, 1.636, 12.059], [7.202, 4.192, 7.231], [10.064, 4.243, 5.842], [0.618, 4.784, 10.396], [5.337, 4.804, 10.222], [5.148, 2.332, 8.583], [7.341, 6.294, 5.632], [0.371, 0.977, 8.447], [4.291, 2.364, 11.392], [2.159, 0.022, 10.163], [2.702, 7.331, 5.308], [9.688, 4.899, 7.294], [8.979, 2.593, 8.267], [5.714, 4.137, 5.215], [1.949, 7.338, 14.237], [4.304, 3.999, 11.264], [8.507, 4.739, 9.645], [9.943, 1.676, 7.316], [10.139, 8.962, 16.1], [5.21, 1.019, 7.597], [2.583, 9.475, 12.567], [10.089, 0.539, 23.72], [6.426, 1.855, 15.02], [8.319, 9.23, 17.89], [1.34, 2.932, 21.704], [3.092, 4.35, 22.185], [1.34, 1.687, 23.292], [8.345, 6.932, 23.295], [10.349, 5.573, 18.372], [6.592, 4.351, 22.184], [10.108, -0.213, 17.692], [4.18, 7.828, 17.906], [10.461, 2.709, 16.631], [1.664, 7.104, 11.622], [1.244, 8.149, 19.623], [3.065, 9.202, 20.061], [8.351, 8.181, 21.712], [4.019, 3.007, 14.617], [1.341, 5.46, 21.905], [10.092, 9.596, 22.198], [1.343, 8.182, 21.712], [1.366, 2.821, 19.676], [2.908, 1.632, 19.701], [10.095, 8.228, 23.674], [3.091, 8.23, 23.668], [8.341, 1.685, 23.29], [3.089, 2.982, 23.66], [4.628, 4.8, 18.218], [8.339, 2.92, 19.48], [10.09, 2.981, 23.665], [4.84, 0.212, 21.901], [10.062, 4.145, 20.037], [1.217, 3.871, 17.88], [6.806, 9.413, 20.172], [6.364, 7.121, 19.201], [5.017, 8.644, 19.579], [8.84, 7.48, 16.19], [4.843, 5.464, 21.897], [1.434, 9.316, 17.989], [6.588, 2.981, 23.656], [1.151, 1.077, 16.747], [3.089, 9.598, 22.194], [7.501, 3.21, 16.36], [3.096, 5.787, 23.713], [3.994, 2.387, 17.505], [8.343, 0.208, 21.906], [10.1, 6.891, 19.916], [1.588, 6.677, 18.278], [10.069, 9.415, 19.843], [3.09, 0.542, 23.716], [5.182, -0.241, 18.352], [1.339, 0.21, 21.907], [4.838, 2.938, 21.701], [6.59, 9.599, 22.193], [6.996, 2.17, 18.074], [6.592, 5.788, 23.712], [10.179, 1.7, 18.972], [8.347, 2.932, 21.704], [8.343, 5.461, 21.901], [8.287, 8.008, 19.565], [4.624, 3.184, 19.358], [4.839, 1.687, 23.286], [4.844, 6.934, 23.291], [10.092, 5.786, 23.717], [10.092, 4.347, 22.189], [6.715, 7.757, 16.151], [1.343, 6.933, 23.296], [6.604, 3.842, 20.038], [6.594, 8.23, 23.665], [2.981, 4.142, 20.093], [4.842, 8.186, 21.709], [6.588, 0.541, 23.714], [5.562, 6.392, 17.436], [10.421, 6.025, 16.279], [2.378, 1.125, 14.748], [4.092, 6.141, 15.885], [7.762, 1.923, 12.46], [3.121, 0.292, 18.017], [6.571, 4.9, 16.299], [3.212, 4.16, 16.511], [8.591, 6.6, 18.001], [8.512, 6.535, 14.446], [9.116, 3.42, 15.164], [6.46, 3.96, 13.572], [8.97, 1.191, 16.614], [3.282, 9.958, 15.858], [9.595, 9.876, 10.855], [6.177, 6.287, 14.202], [8.78, 0.25, 13.283], [8.961, 3.873, 17.746], [2.473, 7.838, 16.384], [10.305, 5.15, 14.159], [6.671, -0.098, 16.734]]}, "run_times": ["melt and quench of 2 cells with the learned potential PET-MAD, 64 runs (164 atoms): 2,555 to 6,030 s each on 4 vCPUs (AMD EPYC, Intel Xeon).", "r²SCAN relaxation, 128 runs (164 atoms): 91 to 1,056 s each on 16 vCPUs (AMD EPYC, Intel Xeon).", "HSE06 single point, 4 runs (164 atoms): 394 to 1,043 s each on 16 vCPUs (AMD EPYC, Intel Xeon)."]}